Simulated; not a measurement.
{"fragment": "CH3CH2C(C)(O)CHCC", "formula": "C7H6O", "face": "Ru(10-15)", "about": "Part of a network of reactions for the thermal atomic layer deposition of Ru on itself. The slab was cut from the crystal at rev-vdW-DF2's lattice (a = 2.711, c = 4.276 Å), and is 7.2 Å thick, with its lowest 50% of atoms held. It has narrow (0001) terraces, between steps of both close-packed sorts. In rev-vdW-DF2's tests of this slab with Cl, CO and an adatom, a finer k-mesh than the energies' moved an energy of adsorption by up to 0.01 eV (0.6%), a wider cell (where the site was the same) by 0.01 eV (0.6%), and more held layers by 0.13 eV (7.0%), where the percentages are of those energies' mean size.", "method": "Plane-wave PAW DFT. rev-vdW-DF2 made the structures and vibrations, from starts that learned potentials proposed, and r²SCAN+rVV10, optB88-vdW and RPBE are single points on those structures. optB88-vdW is close kin to rev-vdW-DF2, so their agreement shows little, and RPBE has no dispersion, so it binds large fragments too weakly. A star marks what is adsorbed. Each fragment is alone in its cell on a clean face, where a film that grows is crowded and rough. Energies are electronic, with no zero-point energy unless they say so. The slab is Ru80, with its lowest 40 atoms held, in a cell of 1.35 nm² by 25 Å, with a dipole correction. Its k-mesh is 2×2 shifted for structures and 3×3 for energies, which are extrapolated from a Gaussian smearing of 0.2 eV. Each energy had a search for lower electronic states. rev-vdW-DF2's also tested for a magnet, and the other methods have spin only where it found one. Free molecules and solids were relaxed in rev-vdW-DF2 too, in cells and meshes of their own, and each method has one cutoff for them and the slab. Atoms count as bonded within 1.22 times the sum of their covalent radii plus 0.1 Å, and hollows of different stacking aren't told apart. Wavenumbers are with the slab held still, so by the reduced mass the stretch of a bond to one of its atoms is too low, by up to about half where that atom is much the lighter.", "search": "The learned potential PET-MAD relaxed 112 starts, which were made by docking it at random sites. It then tried 96 changes to the lowest. Another learned potential relaxed 144 more starts. DFT relaxed 2 of the proposed structures.", "known_errors": ["Against 9 binding energies of H, O and small molecules on Ru, Rh and Ir, derived from measurements, the mean absolute error was 0.33 eV (29% of the mean size) in rev-vdW-DF2, 0.49 (43%) in r²SCAN+rVV10, 0.33 (29%) in optB88-vdW and 0.29 (25%) in RPBE. In rev-vdW-DF2, all of them were too strong. RPBE's error is mostly that of NH₃ and two alkanes, which it binds too weakly or not at all. In rev-vdW-DF2, 7 differences between them of over 0.2 eV (0.61 on average) were 25% off, and 100% had the right sign. So rev-vdW-DF2 missed our pass mark (0.2 eV and 25%, with differences under 50% off and 85% right in sign). Trends between faces are barely tested. No measured case had a halogen, a precursor or a large ligand, or was on Mo or a compound.", "A random 75 early fragments were searched again, about three times as hard and from another seed. In rev-vdW-DF2 that found a state over 0.1 eV lower (3% of a mean formation energy) in 6 of them, by at most 0.8 eV. The larger ones among them had had about 50 to 65 starts on PET-MAD, where later ones have 112."], "first_starts_that_became_something_else_on_PET-MAD": {"CH3CH2C(CO)CHCC*": 7, "cyclo[C(CH2CH3)(CHCC)CO]*": 5, "CH3CH2C(O)CCHCC*": 4, "cyclo[C(CH2CH3)(O)CCCCH]*": 4, "others": 7}, "formation_energy_eV": {"reaction": "7 CH4(g) + H2O(g) → CH3CH2C(C)(O)CHCC* + 12 H2(g)", "rev-vdW-DF2": 5.54, "r²SCAN+rVV10": 6.24, "optB88-vdW": 5.68, "RPBE": 8.46, "range": "2.92 eV, 45% of their mean size (0.70 eV without RPBE)", "signs": "agree"}, "in_rev-vdW-DF2": {"bonded": "C to 3 Ru (×2); C to 2 Ru; C to 1 Ru; O to 1 Ru", "bonds_to_the_slab_Å": {"C1–Ru(s)": [2.01, 2.02, 2.11], "C2–Ru(s)": [2.19, 2.23], "C3–Ru(s)": [2.12], "C6–Ru(s)": [2.01, 2.03, 2.07], "O7–Ru(s)": [1.92]}, "own_bonds_Å": {"C1–C2": 1.41, "C2–C3": 1.44, "C3–C5": 1.55, "C5–C6": 1.54, "C5–O7": 1.45, "C5–C8": 1.54, "C8–C11": 1.53}, "bader_charge_e": -1.67, "bader_charges_e": {"C1": -0.48, "C2": -0.26, "C3": -0.12, "C5": 0.47, "C6": -0.5, "O7": -0.9, "C8": 0.05, "C11": 0.02}, "work_function_eV": {"clean": 4.87, "with_it": 4.74}, "d_band_centre_of_the_bonded_atoms_when_clean_eV": -1.45, "largest_move_of_a_slab_atom_Å": 0.15, "wavenumbers_cm-1": "80 117 144 184 212 249 309 314 375 390 434 442 485 506 568 579 613 647 751 762 827 836 915 955 989 1048 1091 1110 1219 1254 1295 1310 1356 1416 1434 1438 2902 2924 2962 2983 3011 3015", "structure_Å": "C1 0.00 0.00 -0.02; C2 1.09 0.38 0.78; C3 1.27 1.60 1.53; H4 1.87 1.60 2.44; C5 0.32 2.82 1.42; C6 -0.35 2.85 0.03; O7 1.19 3.98 1.49; C8 -0.66 2.95 2.60; H9 -1.35 3.78 2.37; H10 -0.05 3.27 3.46; C11 -1.43 1.68 2.94; H12 -2.06 1.35 2.09; H13 -2.10 1.86 3.80; H14 -0.76 0.85 3.20; Ru(s) 0.20 1.53 -1.46; Ru(s) 0.49 -1.25 -1.52; Ru(s) -1.92 -0.11 -0.63; Ru(s) 2.58 1.77 -0.13; Ru(s) 2.67 -0.89 -0.06; Ru(s) -0.10 4.23 -1.44; Ru(s) -2.24 2.63 -0.63; Ru(s) 2.19 4.44 -0.08"}, "run_times": ["a search for a fragment's poses with the learned potential PET-MAD (94 atoms): 899 s on 16 vCPUs (Intel Xeon).", "relaxations with a learned potential, and not DFT (94 atoms): 26 s on one shared H100.", "rev-vdW-DF2 relaxation of a slab, 3 runs (80 to 94 atoms): 45 to 624 s each on 16 vCPUs (AMD EPYC, Intel Xeon).", "rev-vdW-DF2 single point on a slab, with a search for lower electronic states, 3 runs (80 to 94 atoms): 31 to 532 s each on 16 vCPUs (AMD EPYC).", "r²SCAN+rVV10 single point on a slab, with a search for lower electronic states, 2 runs (80 to 94 atoms): 170 to 299 s each on 16 vCPUs (AMD EPYC).", "optB88-vdW single point on a slab, with a search for lower electronic states, 2 runs (80 to 94 atoms): 45 to 240 s each on 16 vCPUs (AMD EPYC, Intel Xeon).", "RPBE single point on a slab, with a search for lower electronic states, 2 runs (80 to 94 atoms): 39 to 101 s each on 16 vCPUs (AMD EPYC, Intel Xeon).", "rev-vdW-DF2 force constants of an adsorbate by finite differences in the DFT code, 3 runs (94 atoms): 537 to 2,545 s each on 16 vCPUs (AMD EPYC, Intel Xeon)."]}